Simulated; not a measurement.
{"formula": "ZnSe2O5", "space_group": "C2/c", "property": "elastic stiffness", "method": {"name": "r²SCAN, from the stresses under strains of about 1% with the atoms relaxed, at 0 K", "program": "dft", "known_error": "In our tests of r²SCAN on semiconductors and insulators without moments, the bulk modulus was typically 6% from the measured one (167 crystals), and the shear modulus 4%, mostly too high (57)."}, "notes": ["The constants are the independent ones, in Voigt's notation, with x along a and y in the plane of a and b.", "The first three moduli are a polycrystal's, as Hill's means of Reuss's and Voigt's bounds, and they give the sound speeds and the Debye temperature. The hydrostatic bulk modulus is a single crystal's, in the limit of zero pressure. The minimum conductivity is Cahill's estimate of what vibrations alone would carry in the same solid fully disordered, at high temperature, and isn't the crystal's.", "An elastically stable crystal can still have unstable vibrations.", "The remaining notes are on the crystal's structure and ground state.", "The gap in r²SCAN is typically 20 to 30% too narrow, by our tests."], "structure": {"cell": {"a": 7.96, "b": 10.628, "c": 5.749, "beta": 118.08}, "sites": [["Zn", "4e", 0, 0.0795, 0.25], ["Se", "8f", 0.1524, 0.3566, 0.1242], ["O", "4e", 0, 0.4227, 0.25], ["O", "8f", 0.1481, 0.0663, 0.6627], ["O", "8f", 0.1908, 0.2091, 0.2336]], "relaxed_in": "r²SCAN", "starting_structure": "a guess, made by putting other elements into another crystal's structure, and relaxing or resizing it with learned potentials"}, "values": {"bulk_modulus_GPa": 51.7, "shear_modulus_GPa": 26.1, "young_modulus_GPa": 67.1, "poisson_ratio": 0.28, "elastically_stable": true, "elastic_constants_GPa": {"C11": 131, "C12": 43.5, "C13": 23.7, "C22": 130, "C23": 37.8, "C33": 51.9, "C44": 27.2, "C55": 16.8, "C66": 29.5, "C15": -2.7, "C25": -4.3, "C35": -0.1, "C46": 7.3}, "density_g_per_cm3": 4.7, "hydrostatic_bulk_modulus_GPa": 45.4, "bulk_modulus_bounds_GPa": [45.4, 58.1], "shear_modulus_bounds_GPa": [23.8, 28.5], "universal_anisotropy_index": 1.3, "bulk_over_shear_modulus": 1.98, "young_moduli_along_x_y_z_GPa": [113, 95.9, 39.8], "linear_compressibilities_along_x_y_z_per_TPa": [4.21, 1.62, 16.2], "longitudinal_sound_speed_km_per_s": 4.29, "transverse_sound_speed_km_per_s": 2.36, "mean_sound_speed_km_per_s": 2.63, "debye_temperature_K": 330, "minimum_lattice_thermal_conductivity_W_per_m_K": 0.89}, "ground_state": {"method": "r²SCAN", "program": "dft", "energy_above_hull_meV_per_atom": 7, "magnetic_order": "none"}, "notes_on_the_results": {"notes": ["The remaining notes are on the crystal's structure and ground state.", "The crystal lies 7 meV per atom above another structure of this formula, one from the Materials Project in space group Pbcn."]}, "run_times": {"this_property": ["r²SCAN relaxation in a fixed cell for the elastic constants, 9 runs (16 atoms, 80 k-points): from 6 s (3 steps) to 24 s (6 steps) on 16 vCPUs (AMD EPYC), summing to 2.4 min."]}}